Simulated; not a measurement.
{"formula": "Yb3Ir3Ga8", "space_group": "Immm", "property": "Mössbauer parameters", "of": {"nucleus": "193Ir"}, "method": {"name": "r²SCAN", "program": "dft", "known_error": "These runs use the DFT code's usual PAW data, as the ground state did."}, "notes": ["The hyperfine field rests on the calculated magnetic order, leaves out its orbital and dipolar parts, which can be as large, and isn't given as a value. It has hardly been tested at this nucleus, and may be several times off.", "Spin–orbit coupling is left out, which can move the gradients at and beside Yb and Ir. In our tests it moved some heavy elements' by next to nothing, and Bi's in Bi₂Se₃ by over half.", "The gradients are those of the magnetic state, whose order, uneven filling of the orbitals or slight distortion can give a site a gradient or an asymmetry that the structure's symmetry forbids.", "The remaining notes are on the crystal's structure and ground state.", "r²SCAN binds trivalent Yb too weakly, by about 0.6 eV for each Yb atom beyond its usual error, and divalent YbCl₂ by 0.4, in our tests against measurement. It also puts Yb's filled 4f levels too high, which narrows the gap of a compound of divalent Yb or closes it."], "caution": "The crystal's structure or ground state is in some doubt; see the notes after the results.", "values": {"sites": {"Ir1": {"isomer_shift_mm_per_s": -0.18, "quadrupole_splitting_mm_per_s": -0.89, "Vzz_1e21_V_per_m2": -5.6, "asymmetry": 0.43, "Vzz_axis": "along b", "contact_hyperfine_field_T": null}, "Ir2": {"isomer_shift_mm_per_s": -0.33, "quadrupole_splitting_mm_per_s": -1.06, "Vzz_1e21_V_per_m2": -6.76, "asymmetry": 0.34, "Vzz_axis": "along c", "contact_hyperfine_field_T": null}}, "mean_isomer_shift_mm_per_s": -0.28}, "structure": {"cell": {"a": 4.167, "b": 9.667, "c": 12.393}, "sites": [["Yb", "2a", 0, 0, 0], ["Yb", "4i", 0, 0, 0.3271], ["Ir", "2d", 0.5, 0, 0.5], ["Ir", "4h", 0, 0.2237, 0.5], ["Ga", "8l", 0, 0.2859, 0.1221], ["Ga", "8l", 0, 0.3673, 0.3299]], "relaxed_in": "r²SCAN", "starting_structure": "a calculated one from the Materials Project"}, "ground_state": {"method": "r²SCAN", "program": "dft", "energy_above_hull_meV_per_atom": 77, "magnetic_order": "ferrimagnetic", "kind_of_order_is_decided_in_this_method": false}, "notes_on_the_results": {"notes": ["The parameters are for atoms at rest. Velocities are for the γ ray of 73 keV. The splitting has the sign of eQVzz, for the ground level's tabulated quadrupole moment Q of +751 mb (Stone, IAEA, INDC(NDS)-0833, 2021). A site's number counts its element's sites in the structure's order.", "At Ir1 the calculation gives a contact hyperfine field of +1.1 T, counted as positive along the crystal's net spin moment.", "At Ir2 the calculation gives a contact hyperfine field of −1.8 T, counted as positive along the crystal's net spin moment.", "By Löwdin's projections in the DFT code, Ir1's d orbitals hold 8.06 electrons, and dxy + dx²−y² − (dxz + dyz)/2 − dz² is +0.12, with z along the axis of Vzz; Ir2's d orbitals hold 8.07 electrons, and dxy + dx²−y² − (dxz + dyz)/2 − dz² is +0.01, with z along the axis of Vzz. These counts move charge from anions to cations, so they compare only between sites with like neighbours, and to about 0.03 electron. A positive imbalance makes Vzz more positive, but uneven p orbitals, which aren't counted, often outweigh it.", "The isomer shift is against Ir metal, from the density at the nucleus by a straight line that is fitted to the measured shifts of 7 sites. So few sites make the known error itself unsure, and five of them are complex ions, which we calculated in salts of our own choice.", "The remaining notes are on the crystal's structure and ground state.", "The magnetic order is undecided, since the lowest states are too close to rank with confidence. DFT often gives a metal weak moments that the real one lacks, so this one's may not be real.", "Spin–orbit coupling takes the ground state's density of states at the Fermi level from 0.89 to 1.44 per eV per atom. So large a change may come from a sharp peak, and is then unreliable.", "Spin–orbit coupling takes the ground state's largest spin moment from 0.30 to 0.15 μB."]}, "run_times": {"this_property": ["r²SCAN single point with electric field gradients (14 atoms, 768 k-points, spin-polarised): 4.4 min on 16 vCPUs (Intel Xeon).", "r²SCAN single point with electric field gradients on a coarser k-mesh as a check (14 atoms, 375 k-points, spin-polarised): 2.2 min on 16 vCPUs (Intel Xeon).", "r²SCAN single point (14 atoms, 384 k-points, spin-polarised): 25 min on 16 vCPUs (AMD EPYC).", "Together these used 8.3 vCPU-hours."]}}